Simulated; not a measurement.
{"series": "on several surfaces: first GeCl₄ binds at X–H and loses Cl as HCl; then H₂O replaces the grafted group's Cl with OH, releasing HCl (three times); and in this step the grafted group loses OH as H₂O to another X–H", "what_changes": "the surface", "about": "These values are gathered from the members' own records, and the series may have further members that aren't given here. A pair of members is compared in the methods that have both. The methods disagree on it if two put it in opposite orders, each by more than any stated margin, and it's otherwise too close to tell if one is within that margin. Signs are counted likewise. A percentage is null where the mean size is within the margin. Agreement between methods doesn't show that they're right.", "quantities": [{"quantity": "the barrier from the lowest earlier minimum on the surface to the saddle, in eV", "methods_and_checks": [{"for": ["amorphous SiO₂ with 4.1 OH per nm²"], "about": "Plane-wave PAW DFT on slabs in VASP 6.6.1, with no zero-point terms. A learned potential proposed the structures, r²SCAN+rVV10 converged them, and any other method is a single point on those. This sort of step hasn't been checked against measurements. Where 17 of our saddles' energies from the gas were set against experiments, mostly for small molecules on silicon and metals, r²SCAN+rVV10 was off by 0.38 eV on average (70% of their mean size), and too low in 16. On the same structures the error was 0.30 eV (55%) in rev-vdW-DF2, 0.28 eV (51%) in RPBE. These checks, and any counts of repeated searches, are from calculations in our DFT code, another code. On our DFT code's structures for 81 cases, VASP's barriers and energies differed from that code's by a mean 0.016 eV in r²SCAN+rVV10 (1.4% of their mean size), by 0.009 eV or less in HSE06-D3(BJ) and RPBE (under 1%), and by 0.031 eV in rev-vdW-DF2 (3%). In the 38 quickest of 64 cases that were repeated whole, r²SCAN+rVV10's values differed by a median 0.013 eV (1%). But three of those searches ended with another path or site, and had values up to fourfold, or 1.5 eV, apart. RPBE has no dispersion term, so can put a state that dispersion binds, as it does a large adsorbed molecule, far too high. The methods' agreement is therefore also counted without it. A value “on a cluster” is a hybrid's on the slab, corrected to the named method on a cluster that is cut from it, and so isn't independent of that hybrid's."}, {"for": ["hydroxylated monoclinic HfO₂(-111), with 2.3 terminal OH and 2.3 bridging OH per nm²", "hydroxylated α-Al₂O₃(0001), with 15.3 bridging OH per nm²"], "about": "Plane-wave PAW DFT on slabs in VASP 6.6.1, with no zero-point terms. A learned potential proposed the structures, r²SCAN+rVV10 converged them, and any other method is a single point on those. This sort of step hasn't been checked against measurements. Where 17 of our saddles' energies from the gas were set against experiments, mostly for small molecules on silicon and metals, r²SCAN+rVV10 was off by 0.38 eV on average (70% of their mean size), and too low in 16. On the same structures the error was 0.30 eV (55%) in rev-vdW-DF2, 0.28 eV (51%) in RPBE. These checks, and any counts of repeated searches, are from calculations in our DFT code, another code. On our DFT code's structures for 81 cases, VASP's barriers and energies differed from that code's by a mean 0.016 eV in r²SCAN+rVV10 (1.4% of their mean size), by 0.009 eV or less in HSE06-D3(BJ) and RPBE (under 1%), and by 0.031 eV in rev-vdW-DF2 (3%). In the 38 quickest of 64 cases that were repeated whole, r²SCAN+rVV10's values differed by a median 0.013 eV (1%). But three of those searches ended with another path or site, and had values up to fourfold, or 1.5 eV, apart. RPBE has no dispersion term, so can put a state that dispersion binds, as it does a large adsorbed molecule, far too high. The methods' agreement is therefore also counted without it."}], "members": [{"member": "amorphous SiO₂ with 4.1 OH per nm²", "note": "Its first exchange was kept to paired silanols, and so may be at another site than that exchange's own record has. It lies at whichever site of one amorphous patch its own search chose, so a difference from another member can be that of their sites.", "r²SCAN+rVV10": 0.58, "CCSD(T) on a cluster": 0.75, "HSE06-D3(BJ)": 0.68, "rev-vdW-DF2": 0.6, "RPBE": 0.46, "ωB97M-V on a cluster": 0.7}, {"member": "hydroxylated monoclinic HfO₂(-111), with 2.3 terminal OH and 2.3 bridging OH per nm²", "note": "Its own record lists a doubt. Its largest rise ends at a product far above its lowest.", "r²SCAN+rVV10": 1.35, "HSE06-D3(BJ)": 1.34, "rev-vdW-DF2": 1.21, "RPBE": 1.34}, {"member": "hydroxylated α-Al₂O₃(0001), with 15.3 bridging OH per nm²", "note": "Its own record lists a doubt.", "r²SCAN+rVV10": 0.77, "HSE06-D3(BJ)": 0.88, "rev-vdW-DF2": 0.71, "RPBE": 0.9}], "agreement": {"margin": 0.03, "all methods but CCSD(T) on a cluster and RPBE and ωB97M-V on a cluster": {"on_each_member's_sign": {"agree": 3, "disagree": 0}, "on_each_pair's_order": {"agree": 3, "disagree": 0}}, "all methods": {"on_each_member's_sign": {"agree": 3, "disagree": 0}, "on_each_pair's_order": {"agree": 3, "disagree": 0}}, "HSE06-D3(BJ) against r²SCAN+rVV10": {"on_each_member's_sign": {"agree": 3, "disagree": 0}, "on_each_pair's_order": {"agree": 3, "disagree": 0}, "mean_difference": 0.0667, "mean_absolute_difference_as_percent_of_the_mean_size": 8.1, "mean_absolute_difference_in_changes_between_members_as_percent_of_their_mean_size": 15.6}, "rev-vdW-DF2 against r²SCAN+rVV10": {"on_each_member's_sign": {"agree": 3, "disagree": 0}, "on_each_pair's_order": {"agree": 3, "disagree": 0}, "mean_difference": -0.06, "mean_absolute_difference_as_percent_of_the_mean_size": 8.1, "mean_absolute_difference_in_changes_between_members_as_percent_of_their_mean_size": 20.8}, "RPBE against r²SCAN+rVV10": {"on_each_member's_sign": {"agree": 3, "disagree": 0}, "on_each_pair's_order": {"agree": 3, "disagree": 0}, "mean_difference": 0.0, "mean_absolute_difference_as_percent_of_the_mean_size": 9.6, "mean_absolute_difference_in_changes_between_members_as_percent_of_their_mean_size": 32.5}}}, {"quantity": "the largest rise on the whole way from the reactants to the products, any desorption included, in eV", "methods_and_checks": [{"for": ["amorphous SiO₂ with 4.1 OH per nm²"], "about": "Plane-wave PAW DFT on slabs in VASP 6.6.1, with no zero-point terms. A learned potential proposed the structures, r²SCAN+rVV10 converged them, and any other method is a single point on those. This sort of step hasn't been checked against measurements. Where 17 of our saddles' energies from the gas were set against experiments, mostly for small molecules on silicon and metals, r²SCAN+rVV10 was off by 0.38 eV on average (70% of their mean size), and too low in 16. On the same structures the error was 0.30 eV (55%) in rev-vdW-DF2, 0.28 eV (51%) in RPBE. These checks, and any counts of repeated searches, are from calculations in our DFT code, another code. On our DFT code's structures for 81 cases, VASP's barriers and energies differed from that code's by a mean 0.016 eV in r²SCAN+rVV10 (1.4% of their mean size), by 0.009 eV or less in HSE06-D3(BJ) and RPBE (under 1%), and by 0.031 eV in rev-vdW-DF2 (3%). In the 38 quickest of 64 cases that were repeated whole, r²SCAN+rVV10's values differed by a median 0.013 eV (1%). But three of those searches ended with another path or site, and had values up to fourfold, or 1.5 eV, apart. RPBE has no dispersion term, so can put a state that dispersion binds, as it does a large adsorbed molecule, far too high. The methods' agreement is therefore also counted without it. A value “on a cluster” is a hybrid's on the slab, corrected to the named method on a cluster that is cut from it, and so isn't independent of that hybrid's."}, {"for": ["hydroxylated monoclinic HfO₂(-111), with 2.3 terminal OH and 2.3 bridging OH per nm²", "hydroxylated α-Al₂O₃(0001), with 15.3 bridging OH per nm²"], "about": "Plane-wave PAW DFT on slabs in VASP 6.6.1, with no zero-point terms. A learned potential proposed the structures, r²SCAN+rVV10 converged them, and any other method is a single point on those. This sort of step hasn't been checked against measurements. Where 17 of our saddles' energies from the gas were set against experiments, mostly for small molecules on silicon and metals, r²SCAN+rVV10 was off by 0.38 eV on average (70% of their mean size), and too low in 16. On the same structures the error was 0.30 eV (55%) in rev-vdW-DF2, 0.28 eV (51%) in RPBE. These checks, and any counts of repeated searches, are from calculations in our DFT code, another code. On our DFT code's structures for 81 cases, VASP's barriers and energies differed from that code's by a mean 0.016 eV in r²SCAN+rVV10 (1.4% of their mean size), by 0.009 eV or less in HSE06-D3(BJ) and RPBE (under 1%), and by 0.031 eV in rev-vdW-DF2 (3%). In the 38 quickest of 64 cases that were repeated whole, r²SCAN+rVV10's values differed by a median 0.013 eV (1%). But three of those searches ended with another path or site, and had values up to fourfold, or 1.5 eV, apart. RPBE has no dispersion term, so can put a state that dispersion binds, as it does a large adsorbed molecule, far too high. The methods' agreement is therefore also counted without it."}], "members": [{"member": "amorphous SiO₂ with 4.1 OH per nm²", "note": "Its first exchange was kept to paired silanols, and so may be at another site than that exchange's own record has. It lies at whichever site of one amorphous patch its own search chose, so a difference from another member can be that of their sites.", "r²SCAN+rVV10": 0.58, "CCSD(T) on a cluster": 0.75, "HSE06-D3(BJ)": 0.68, "rev-vdW-DF2": 0.6, "RPBE": 0.46, "ωB97M-V on a cluster": 0.7}, {"member": "hydroxylated monoclinic HfO₂(-111), with 2.3 terminal OH and 2.3 bridging OH per nm²", "note": "Its own record lists a doubt. Its largest rise ends at a product far above its lowest.", "r²SCAN+rVV10": 2.3, "HSE06-D3(BJ)": 2.11, "rev-vdW-DF2": 2.02, "RPBE": 1.34}, {"member": "hydroxylated α-Al₂O₃(0001), with 15.3 bridging OH per nm²", "note": "Its own record lists a doubt.", "r²SCAN+rVV10": 1.28, "HSE06-D3(BJ)": 1.18, "rev-vdW-DF2": 1.16, "RPBE": 0.9}], "agreement": {"margin": 0.03, "all methods but CCSD(T) on a cluster and RPBE and ωB97M-V on a cluster": {"on_each_member's_sign": {"agree": 3, "disagree": 0}, "on_each_pair's_order": {"agree": 3, "disagree": 0}}, "all methods": {"on_each_member's_sign": {"agree": 3, "disagree": 0}, "on_each_pair's_order": {"agree": 3, "disagree": 0}}, "HSE06-D3(BJ) against r²SCAN+rVV10": {"on_each_member's_sign": {"agree": 3, "disagree": 0}, "on_each_pair's_order": {"agree": 3, "disagree": 0}, "mean_difference": -0.0633, "mean_absolute_difference_as_percent_of_the_mean_size": 9.4, "mean_absolute_difference_in_changes_between_members_as_percent_of_their_mean_size": 16.9}, "rev-vdW-DF2 against r²SCAN+rVV10": {"on_each_member's_sign": {"agree": 3, "disagree": 0}, "on_each_pair's_order": {"agree": 3, "disagree": 0}, "mean_difference": -0.127, "mean_absolute_difference_as_percent_of_the_mean_size": 10.1, "mean_absolute_difference_in_changes_between_members_as_percent_of_their_mean_size": 17.4}, "RPBE against r²SCAN+rVV10": {"on_each_member's_sign": {"agree": 3, "disagree": 0}, "on_each_pair's_order": {"agree": 3, "disagree": 0}, "mean_difference": -0.487, "mean_absolute_difference_as_percent_of_the_mean_size": 35.1, "mean_absolute_difference_in_changes_between_members_as_percent_of_their_mean_size": 48.8}}}, {"quantity": "the reaction energy, in eV", "methods_and_checks": [{"for": ["amorphous SiO₂ with 4.1 OH per nm²"], "about": "Plane-wave PAW DFT on slabs in VASP 6.6.1, with no zero-point terms. A learned potential proposed the structures, r²SCAN+rVV10 converged them, and any other method is a single point on those. This sort of step hasn't been checked against measurements. Where 17 of our saddles' energies from the gas were set against experiments, mostly for small molecules on silicon and metals, r²SCAN+rVV10 was off by 0.38 eV on average (70% of their mean size), and too low in 16. On the same structures the error was 0.30 eV (55%) in rev-vdW-DF2, 0.28 eV (51%) in RPBE. These checks, and any counts of repeated searches, are from calculations in our DFT code, another code. On our DFT code's structures for 81 cases, VASP's barriers and energies differed from that code's by a mean 0.016 eV in r²SCAN+rVV10 (1.4% of their mean size), by 0.009 eV or less in HSE06-D3(BJ) and RPBE (under 1%), and by 0.031 eV in rev-vdW-DF2 (3%). In the 38 quickest of 64 cases that were repeated whole, r²SCAN+rVV10's values differed by a median 0.013 eV (1%). But three of those searches ended with another path or site, and had values up to fourfold, or 1.5 eV, apart. RPBE has no dispersion term, so can put a state that dispersion binds, as it does a large adsorbed molecule, far too high. The methods' agreement is therefore also counted without it. A value “on a cluster” is a hybrid's on the slab, corrected to the named method on a cluster that is cut from it, and so isn't independent of that hybrid's."}, {"for": ["hydroxylated monoclinic HfO₂(-111), with 2.3 terminal OH and 2.3 bridging OH per nm²", "hydroxylated α-Al₂O₃(0001), with 15.3 bridging OH per nm²"], "about": "Plane-wave PAW DFT on slabs in VASP 6.6.1, with no zero-point terms. A learned potential proposed the structures, r²SCAN+rVV10 converged them, and any other method is a single point on those. This sort of step hasn't been checked against measurements. Where 17 of our saddles' energies from the gas were set against experiments, mostly for small molecules on silicon and metals, r²SCAN+rVV10 was off by 0.38 eV on average (70% of their mean size), and too low in 16. On the same structures the error was 0.30 eV (55%) in rev-vdW-DF2, 0.28 eV (51%) in RPBE. These checks, and any counts of repeated searches, are from calculations in our DFT code, another code. On our DFT code's structures for 81 cases, VASP's barriers and energies differed from that code's by a mean 0.016 eV in r²SCAN+rVV10 (1.4% of their mean size), by 0.009 eV or less in HSE06-D3(BJ) and RPBE (under 1%), and by 0.031 eV in rev-vdW-DF2 (3%). In the 38 quickest of 64 cases that were repeated whole, r²SCAN+rVV10's values differed by a median 0.013 eV (1%). But three of those searches ended with another path or site, and had values up to fourfold, or 1.5 eV, apart. RPBE has no dispersion term, so can put a state that dispersion binds, as it does a large adsorbed molecule, far too high. The methods' agreement is therefore also counted without it."}], "members": [{"member": "amorphous SiO₂ with 4.1 OH per nm²", "note": "Its first exchange was kept to paired silanols, and so may be at another site than that exchange's own record has. It lies at whichever site of one amorphous patch its own search chose, so a difference from another member can be that of their sites.", "r²SCAN+rVV10": 0.34, "CCSD(T) on a cluster": 0.2, "HSE06-D3(BJ)": 0.28, "rev-vdW-DF2": 0.36, "RPBE": -0.12, "ωB97M-V on a cluster": 0.26}, {"member": "hydroxylated monoclinic HfO₂(-111), with 2.3 terminal OH and 2.3 bridging OH per nm²", "note": "Its own record lists a doubt. Its largest rise ends at a product far above its lowest.", "r²SCAN+rVV10": 1.71, "HSE06-D3(BJ)": 1.59, "rev-vdW-DF2": 1.44, "RPBE": 0.76}, {"member": "hydroxylated α-Al₂O₃(0001), with 15.3 bridging OH per nm²", "note": "Its own record lists a doubt.", "r²SCAN+rVV10": 0.79, "HSE06-D3(BJ)": 0.76, "rev-vdW-DF2": 0.72, "RPBE": 0.47}], "agreement": {"margin": 0.03, "all methods but CCSD(T) on a cluster and RPBE and ωB97M-V on a cluster": {"on_each_member's_sign": {"agree": 3, "disagree": 0}, "on_each_pair's_order": {"agree": 3, "disagree": 0}}, "all methods": {"on_each_member's_sign": {"agree": 2, "disagree": 1}, "on_each_pair's_order": {"agree": 3, "disagree": 0}}, "HSE06-D3(BJ) against r²SCAN+rVV10": {"on_each_member's_sign": {"agree": 3, "disagree": 0}, "on_each_pair's_order": {"agree": 3, "disagree": 0}, "mean_difference": -0.07, "mean_absolute_difference_as_percent_of_the_mean_size": 7.4, "mean_absolute_difference_in_changes_between_members_as_percent_of_their_mean_size": 6.6}, "rev-vdW-DF2 against r²SCAN+rVV10": {"on_each_member's_sign": {"agree": 3, "disagree": 0}, "on_each_pair's_order": {"agree": 3, "disagree": 0}, "mean_difference": -0.107, "mean_absolute_difference_as_percent_of_the_mean_size": 12.7, "mean_absolute_difference_in_changes_between_members_as_percent_of_their_mean_size": 21.2}, "RPBE against r²SCAN+rVV10": {"on_each_member's_sign": {"agree": 2, "disagree": 1}, "on_each_pair's_order": {"agree": 3, "disagree": 0}, "mean_difference": -0.577, "mean_absolute_difference_as_percent_of_the_mean_size": 60.9, "mean_absolute_difference_in_changes_between_members_as_percent_of_their_mean_size": 46.0}}}]}